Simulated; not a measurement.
{"step": "MoO2Br2* + Al* → MoO2Br* + AlBr*", "covered_by": "Al*, 16 in the cell, or 14.3 a nm²", "face": "Mo(110)", "about": "Part of a network of reactions for the thermal atomic layer deposition of Mo on itself. The slab was cut from the crystal at rev-vdW-DF2's lattice (a = 3.149 Å), and is 6.7 Å thick, with its lowest 50% of atoms held. In rev-vdW-DF2's tests of this slab with Cl, CO and an adatom, a finer k-mesh than the energies' moved an energy of adsorption by up to 0.03 eV (1.5%), a wider cell (where the site was the same) by 0.02 eV (0.8%), and more held layers by 0.02 eV (0.9%), where the percentages are of those energies' mean size. ", "method": "Plane-wave PAW DFT in our DFT code. rev-vdW-DF2 made the structures and vibrations, from starts that learned potentials proposed, and r²SCAN+rVV10, optB88-vdW and RPBE are single points on those structures. optB88-vdW is close kin to rev-vdW-DF2, so their agreement shows little. RPBE has no dispersion, so it binds large fragments too weakly, to the slab and to each other. A star marks what is adsorbed. Energies are electronic, with no zero-point energy unless they say so. PET-MAD ran with D3 dispersion. The slab is Mo64, with its lowest 32 atoms held, in a cell of 1.12 nm² by 27.5 Å, with a dipole correction. Its k-mesh is 2×2 shifted for structures and 3×3 for energies, which are extrapolated from a Gaussian smearing of 0.2 eV. Each energy had a search for lower electronic states. rev-vdW-DF2's also tested for a magnet, and the other methods have spin only where it found one. In a bond or a structure the slab's atoms are marked (s) and the layer's (l), and z is from the slab's highest atom under the layer alone. Atoms count as bonded within 1.22 times the sum of their covalent radii plus 0.1 Å, and hollows of different stacking aren't told apart. Wavenumbers are with the slab held still, so by the reduced mass the stretch of a bond to one of its atoms is too low, by up to about half where that atom is much the lighter. The layer is held still too, so the stretch of a heavy atom's bond to one of its light atoms can be several times too low. The layer serves as the surface. Its atoms stay near their places in the lowest arrangement found in which all touch the slab, and none of the slab's moves by over about 1.8 Å. Each energy is taken against that layer alone. Whatever the equation names is added to the whole layer. Whether such a layer would form, or last at a process's temperature, isn't tested here. Each reactant and product is at its lowest found, in a cell of its own with the whole layer.", "the_layer_alone_in_rev-vdW-DF2": {"copies_by_their_bonds": {"Al to 3 Mo": 16}, "contacts_of_bonding_length_between_copies": {"Al–Al": 48}}, "search": "The learned potential PET-MAD began 18 scans and 40 guesses with the bonds half made, and refined the lowest. DFT tried 3 of its lowest paths, and a lower one may exist. Moves between sites are taken to be faster than the step.", "known_errors": ["Against 15 barriers of small molecules on Ru, Rh, Ir and NiAl, derived from measurements (three are those of functionals that match molecular beams, one of them RPBE), the mean absolute error was 0.41 eV (46% of the mean size) in rev-vdW-DF2, 0.50 (55%) in r²SCAN+rVV10, 0.35 (39%) in optB88-vdW and 0.16 (18%) in RPBE. On average rev-vdW-DF2 put the 7 from the gas 0.56 eV (77%) too low, the 5 splittings on the surface 0.29 eV (31%) too low and the 3 recombinations 0.28 eV (22%) too high. In rev-vdW-DF2, 29 differences between them of over 0.2 eV (0.87 on average) were 58% off, and 86% had the right sign. So rev-vdW-DF2 missed our pass mark (0.2 eV and 25%, with differences under 50% off and 85% right in sign). RPBE met it. Trends between faces are barely tested. No measured case had a halogen, a precursor or a large ligand, or was on Mo or a silicide.", "In all 26 whole reactions that were checked against tabulated enthalpies (of metal halides, carbonyls and RuO₄), all four methods put the way from the gaseous precursor to the film too far uphill, by a mean 1.6 to 1.9 eV a molecule (47% to 57% of the mean size). Their spread doesn't show this error, and how it's shared among the steps is unknown.", "That check is of clean faces. Among spectators only two values were checked, water's binding among O on Ru and CO's barrier to burning among O on Rh (with 0.44 of a layer, against the measured 0.5), and the mean absolute error was 0.18 eV (20% of the mean size) in rev-vdW-DF2, 0.33 (37%) in r²SCAN+rVV10, 0.18 (21%) in optB88-vdW and 0.27 (30%) in RPBE. These are too few for a pass.", "A lower arrangement may exist. A fragment that is no step's reactant has seldom had such a start.", "Of 161 random states and tops on covered faces, a search twice as long from another seed found one lower by over 0.1 eV for 29 (18%), by 1.12 eV at most, and only a higher one for 25. It found one for 1 of the 2 that had none.", "In 14 random cases with no spin in the narrower cells, VASP's r²SCAN+rVV10 gave the saddles' heights over their two ends within 0.008 eV of this program's on average (1.0% of their mean size), and 0.04 eV at worst."], "outcome": "The top is a saddle that was converged on DFT's forces, with a negative curvature along its mode. DFT relaxations from its two sides gave the structures before and after it. Those could stop at 0.05 eV/Å, so either may be a shelf and no true minimum.", "top_above_the_reactants_eV": {"covered": {"rev-vdW-DF2": 0.5, "r²SCAN+rVV10": 1.07, "optB88-vdW": 0.44, "RPBE": 0.44, "range": "0.63 eV, 103% of their mean size (0.63 eV without RPBE)"}, "clean": {"rev-vdW-DF2": 0.9, "r²SCAN+rVV10": 1.04, "optB88-vdW": 0.88, "RPBE": 0.96}}, "rise_of_the_top_from_the_clean_face_eV": {"rev-vdW-DF2": 1.83, "r²SCAN+rVV10": 1.64, "optB88-vdW": 1.54, "RPBE": 1.04, "range": "0.79 eV, 52% of their mean size (0.29 eV without RPBE)", "signs": "agree"}, "rates": {"about": "By transition-state theory, at kT/h over the highest in free energy of the top and the two sides, with no tunnelling, diffusion or count of equivalent paths. Where two fragments meet, a constant is per site, and is to be multiplied by both coverages. The adsorbate's atoms vibrate harmonically on a rigid slab, with imaginary modes and those under 50 cm⁻¹ raised to that, which understates the entropy of what is loosely bound. They leave out the layer's own vibrations and the entropy of its arrangements. The products apart have no energy here, so no rise to them is counted.", "°C": [200, 300, 400], "forward": {"rev-vdW-DF2_zero_point_change_to_the_top_eV": -0.01, "rev-vdW-DF2_prefactor_over_the_top_at_300_°C_per_s": "6.4e+12", "log10_rate_constant_per_s": {"rev-vdW-DF2": [7.6, 8.5, 9.2], "r²SCAN+rVV10": [1.5, 3.5, 4.9], "optB88-vdW": [8.2, 9.0, 9.6], "RPBE": [8.3, 9.1, 9.6], "range": [6.8, 5.6, 4.7], "range_without_RPBE": [6.7, 5.5, 4.7]}}}, "in_rev-vdW-DF2": {"apart": {"MoO2Br2*": "Mo to 4 Al; Br to 1 Al (×2); O to 2 Al (×2)", "Al*": "Al to 4 Al"}, "along_the_path": {"before": {"eV_against_the_top_on_the_structures_mesh": -0.36, "parting_Mo1–Br3_Å": 2.46, "forming_Br3–Al6_Å": 3.64, "bonded": "Mo to 3 Al; Br to 2 Al; O to 3 Al; O to 2 Al; Al to 4 Al"}, "top": {"eV_against_the_top_on_the_structures_mesh": 0.0, "parting_Mo1–Br3_Å": 3.17, "forming_Br3–Al6_Å": 2.48, "bonded": "Mo to 3 Al; O to 2 Al (×2); Al to 4 Al"}, "after": {"eV_against_the_top_on_the_structures_mesh": -0.62, "parting_Mo1–Br3_Å": 5.99, "forming_Br3–Al6_Å": 2.28, "bonded": "Mo to 3 Al; O to 2 Al (×2); Al to 4 Al"}}, "at_the_top": {"bonds_to_the_slab_Å": {"Mo1–Al(l)": [2.57, 2.58, 2.74], "O4–Al(l)": [1.83, 1.88], "O5–Al(l)": [1.81, 1.87], "Al6–Al(l)": [2.52, 2.67, 2.75, 3.05]}, "own_bonds_Å": {"Mo1–Br2": 2.44, "Mo1–Br3": 3.17, "Mo1–O4": 2.09, "Mo1–O5": 2.07, "Br3–Al6": 2.48}, "bader_charge_e": "not given, as its basins were doubtful", "work_function_eV": {"the_layer_alone": 4.59, "with_it": 5.08}, "moment_of_the_cell_μB": 1.07, "wavenumbers_cm-1": "50i 31 35 48 73 96 113 149 163 223 265 278 281 350 410 430 487 575", "structure_Å": "Mo1 0.00 0.00 4.17; Br2 -1.12 1.31 5.89; Br3 2.64 1.09 5.55; O4 -1.42 -1.42 3.59; O5 1.17 -1.59 3.53; Al6 4.50 1.90 4.12; Al(l) -0.22 -2.03 2.35; Al(l) -1.43 0.82 2.19; Al(l) 1.27 0.88 2.12; Al(l) -2.91 -1.69 2.49; Al(l) 2.49 -1.75 2.29; Al(l) 3.19 3.24 2.21; Al(l) 5.93 3.36 2.29; Al(l) 6.61 0.68 2.28; Al(l) 3.96 0.53 2.07"}}, "notes": ["The equation's Al* is a further atom on the whole layer, which is often bound more weakly than the layer's own, and its coverage isn't the layer's. Handing the same piece to the layer's own atoms is another step, the plain splitting."], "doubts": ["Some of these results are doubtful; see the notes after them."], "notes_on_the_results": {"doubts": ["In rev-vdW-DF2 1 of 5 starts of MoO2Br2* didn't stay as they were. The lowest of those became MoOBr2* + O*, 0.04 eV above the given state, which may be short-lived.", "On PET-MAD 20 of 112 starts of MoO2Br2* broke up, so it may split as it lands. Its state is only the lowest that stayed whole.", "On PET-MAD 97 of 112 starts of MoO2Br2* on the clean face broke up, so it may split as it lands. Its state is only the lowest that stayed whole."]}, "run_times": ["a search for a fragment's layers with the learned potential PET-MAD (82 atoms): 610 s on 16 vCPUs (AMD EPYC).", "anneals by molecular dynamics, and relaxations with a learned potential, and not DFT (80 atoms): 119 s on one shared H100.", "relaxations with a learned potential, and not DFT (80 atoms): 1 s on one shared H100.", "rev-vdW-DF2 relaxation of a slab in our DFT code, 3 runs (80 atoms): 33 to 59 s each on 16 vCPUs (AMD EPYC).", "rev-vdW-DF2 single point on a slab in our DFT code, with a search for lower electronic states, 4 runs (80 to 86 atoms): 63 to 523 s each on 16 vCPUs (AMD EPYC, Intel Xeon).", "a search for a fragment's poses with the learned potential PET-MAD (85 atoms): 1,035 s on 16 vCPUs (Intel Xeon).", "a search for a step's saddles with the learned potential PET-MAD (86 atoms): 1,154 s on 16 vCPUs (AMD EPYC).", "rev-vdW-DF2 search for a saddle and its ends in our DFT code, with the learned potential PET-MAD choosing the steps (86 atoms): 6,725 s on 16 vCPUs (AMD EPYC).", "r²SCAN+rVV10 single point on a slab in our DFT code, with a search for lower electronic states, 2 runs (80 to 86 atoms): 371 to 556 s each on 16 vCPUs (Intel Xeon).", "optB88-vdW single point on a slab in our DFT code, with a search for lower electronic states, 2 runs (80 to 86 atoms): 86 to 407 s each on 16 vCPUs (AMD EPYC, Intel Xeon).", "RPBE single point on a slab in our DFT code, with a search for lower electronic states, 2 runs (80 to 86 atoms): 42 to 292 s each on 16 vCPUs (AMD EPYC, Intel Xeon).", "rev-vdW-DF2 force constants of an adsorbate by finite differences in our DFT code (86 atoms): 1,667 s on 16 vCPUs (Intel Xeon)."]}